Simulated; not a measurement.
{"conductor": "Ni2Si (δ phase)", "space_group": "Pnma (62)", "shape": "a free-standing wire along [010]", "atoms_in_the_bare_cut's_repeat": "Ni4Si2", "nominal_diameter_nm_at_r²SCAN's_lattice": 0.47, "series": ["The wires of Ni2Si (δ phase) along [010]"], "about": "The ballistic conductance counts the channels that are open along the current, with the atoms at rest. It's the most that this perfect periodic structure could pass, with ideal contacts, and isn't a resistivity: a real line conducts far less once it's longer than a mean free path, and roughness can scatter its surface's states most.", "method": "Plane-wave PAW DFT in VASP, in r²SCAN, PBEsol and RPBE, at 450 eV, with the datasets Si and Ni, about 11 Å of vacuum and no dipole correction. The structure is r²SCAN's, and in PBEsol and RPBE it's scaled evenly to that method's own bulk volume, without being relaxed again. The self-consistent run, which gives the work function, has a Gaussian smearing of 0.06 eV, and k-points that span 60 Å or more. In its fixed potential we took the bands and their slopes at 72 k-points in r²SCAN, on a mesh that is 6 times as fine near the Fermi level. Our own script then continued each level linearly across its cell of that mesh, found the chemical potential at 300 K, and averaged the number of open channels over the electrons' energies. The bulk's values are calculated likewise, along the same direction. The nominal diameter and cross-section are those of a cylinder that holds the conductor's atoms at the bulk's mean volume for an atom. The excess energy is at 0 K, over as much of the bulk crystal as its atoms make. 1 fΩ m² is 10⁻¹⁵ Ω m², and one quantum is 77.5 µS.", "structure_found_by": "Of the round cuts of about this diameter through the crystal, we took the one that breaks the fewest bonds for its girth and keeps near the formula, by a count of bonds and not by DFT. It keeps r²SCAN's bulk lattice along its axis, in the shortest repeat. PBEsol relaxed all its atoms, both as cut and from a shaken start with no symmetry. The shaken one ended no lower, to within 4 meV, so r²SCAN then relaxed the other. Longer repeats and other packings weren't searched, so it needn't be the lowest form, and a real wire might reconstruct or break up. r²SCAN's relaxation has 0.1 eV of smearing, and k-points that span 80 Å or more. With those it also tried a start with parallel moments and one with mixed signs. No moment of 0.1 μB stayed that lowers the cell by 3 meV, so the final runs start with no spin. r²SCAN was also searched again with its final run's settings, from parallel and mixed moments, and the lowest settled state is taken if it's over 3 meV lower, in that method alone and with no further relaxation.", "tests": "Our sums gave free electrons' exact conductance within 1% in one, two and three dimensions, but they can miscount at a node or a small gap, usually upwards, unless the mesh there is very fine. Several metals' bulk conductances are within about 1% of those that a second code, our DFT code, gave by another method, and CoSi's and CuAl2's within 3%. A finer mesh moved most tested bulks' by at most about 1%. In six wires, of Cu, Ru, Mo, NiAl, CoSi and NbAs, a cutoff of 600 eV, 5 Å more vacuum or denser k-points in the self-consistent run moved r²SCAN's conductance by at most 1.3%, its excess energy by 0.2% and its work function by 0.09 eV (2%). Two other settings matter more. ", "lab_check": "The conductance hasn't been checked against measurements. The work functions missed our check, on 24 clean faces of ten elements, in films of 1.5 nm or more, against Derry, Kern and Worth's recommended values (as arXiv:1902.07811 quotes them). On average r²SCAN's were 0.28 eV (5.9%) off, PBEsol's 0.20 eV (4.2%) and RPBE's 0.41 eV (8.7%), mostly too low, where our mark was 5%. Their changes between faces were 38 to 43% off, against a mark of 35%, though about 89% had the right sign.", "results": {"r²SCAN": {"ballistic_conductance_along": {"[010]": {"in_quanta_of_2e2_over_h": 4.0, "per_area_of_the_cross_section_per_fOhm_m2": 1.79, "the_bulk's_per_fOhm_m2": 0.651, "over_the_bulk's": 2.75, "quanta_with_the_chemical_potential_shifted_by_eV": {"-0.2": 3.91, "-0.1": 4.0, "+0.1": 4.0, "+0.2": 4.02}, "conductivity_over_the_bulk's_if_all_states_had_one_lifetime": 4.08}}, "density_of_states_at_the_chemical_potential_per_eV_and_atom_of_the_conductor": 0.504, "the_bulk's_density_of_states": 0.499, "work_function_eV": 4.23, "excess_energy_eV_per_atom": 1.353, "excess_energy_per_nominal_surface_J_m2": 2.39}, "PBEsol": {"lengths_scaled_by": 0.9987, "ballistic_conductance_along": {"[010]": {"in_quanta_of_2e2_over_h": 4.0, "per_area_of_the_cross_section_per_fOhm_m2": 1.8, "the_bulk's_per_fOhm_m2": 0.66, "over_the_bulk's": 2.72, "quanta_with_the_chemical_potential_shifted_by_eV": {"-0.2": 3.93, "-0.1": 4.0, "+0.1": 4.0, "+0.2": 4.0}, "conductivity_over_the_bulk's_if_all_states_had_one_lifetime": 4.0}}, "density_of_states_at_the_chemical_potential_per_eV_and_atom_of_the_conductor": 0.526, "the_bulk's_density_of_states": 0.523, "work_function_eV": 4.31, "excess_energy_eV_per_atom": 1.413, "excess_energy_per_nominal_surface_J_m2": 2.5}, "RPBE": {"lengths_scaled_by": 1.0194, "ballistic_conductance_along": {"[010]": {"in_quanta_of_2e2_over_h": 4.0, "per_area_of_the_cross_section_per_fOhm_m2": 1.72, "the_bulk's_per_fOhm_m2": 0.645, "over_the_bulk's": 2.67, "quanta_with_the_chemical_potential_shifted_by_eV": {"-0.2": 3.87, "-0.1": 3.99, "+0.1": 4.0, "+0.2": 4.0}, "conductivity_over_the_bulk's_if_all_states_had_one_lifetime": 3.93}}, "density_of_states_at_the_chemical_potential_per_eV_and_atom_of_the_conductor": 0.559, "the_bulk's_density_of_states": 0.561, "work_function_eV": 4.1, "excess_energy_eV_per_atom": 1.081, "excess_energy_per_nominal_surface_J_m2": 1.83}}, "agreement_on_the_conductance_per_area": {"[010]": {"range_across_methods_as_percent_of_their_mean": 4, "it_is": "above the bulk's in every method"}}, "inside_the_wire": {"about": "In r²SCAN. The shares of the conductance along [010] weigh each state by its projections on the atoms' spheres, which favour d orbitals.", "a_bond_joins_atoms_of_the_ideal_cut_within_A": 2.78, "percent_of_the_bulk's_bonds_lost": 50, "mean_change_in_a_bond's_length_percent": -3.7, "widest_distance_across_between_nuclei_A": 3.1, "percent_of_atoms_that_lost_a_bond": 100, "percent_of_the_conductance_on_those": 100}, "structure_in_r²SCAN": {"repeat_A": [[3.6987, 0.0, 0.0]], "currents'_directions": {"[010]": [1.0, 0.0, 0.0]}, "atoms_A": [["Si", 0.925, 2.816, 5.557], ["Si", 2.774, 4.384, 6.914], ["Ni", 0.925, 3.421, 7.76], ["Ni", 2.774, 3.779, 4.711], ["Ni", 2.774, 2.112, 6.629], ["Ni", 0.925, 5.088, 5.842]]}, "run_times": ["r²SCAN relaxation of a bulk crystal, in VASP, 2 runs (12 atoms): 238 to 908 s each on 16 vCPUs (AMD EPYC, Intel Xeon).", "r²SCAN bands of a bulk crystal, in VASP (12 atoms): 1,450 s on 32 vCPUs (AMD EPYC).", "PBEsol relaxation of a bulk crystal, in VASP, 2 runs (12 atoms): 142 to 375 s each on 16 vCPUs (AMD EPYC, Intel Xeon).", "PBEsol bands of a bulk crystal, in VASP (12 atoms): 444 s on 32 vCPUs (AMD EPYC).", "RPBE relaxation of a bulk crystal, in VASP, which ended unfinished (12 atoms): 739 s on 16 vCPUs (Intel Xeon).", "RPBE relaxation of a bulk crystal, in VASP (12 atoms): 558 s on 16 vCPUs (AMD EPYC).", "RPBE bands of a bulk crystal, in VASP (12 atoms): 867 s on 32 vCPUs (AMD EPYC).", "PBEsol relaxation of a wire, in VASP, 2 runs (6 atoms): 48 to 62 s each on 16 vCPUs (AMD EPYC).", "r²SCAN relaxation of a wire, in VASP (6 atoms): 150 s on 16 vCPUs (AMD EPYC).", "r²SCAN single point of a wire, in VASP, 4 runs (6 atoms): 105 to 222 s each on 16 vCPUs (AMD EPYC, Intel Xeon).", "r²SCAN bands of a wire, in VASP (6 atoms): 278 s on 16 vCPUs (AMD EPYC).", "r²SCAN single point of a bulk crystal, in VASP (12 atoms): 1,026 s on 16 vCPUs (AMD EPYC).", "PBEsol bands of a wire, in VASP (6 atoms): 95 s on 16 vCPUs (AMD EPYC).", "PBEsol single point of a bulk crystal, in VASP (12 atoms): 253 s on 16 vCPUs (Intel Xeon).", "RPBE bands of a wire, in VASP (6 atoms): 135 s on 16 vCPUs (AMD EPYC).", "RPBE single point of a bulk crystal, in VASP (12 atoms): 300 s on 16 vCPUs (Intel Xeon)."]}